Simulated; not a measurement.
{"formula": "CaYO2(O2)", "space_group": "Cm", "property": "magnetic ground state among collinear orders", "method": {"name": "r²SCAN", "program": "dft", "known_error": "On insulators without a U in our tests, it told rightly whether a magnet has a net moment or is an antiferromagnet in 124 of 135, missed measured ordered moments by 0.4 μB on average, and gave an order to 9 of 22 that really have none. Its competing phases and elements may have used one too. Put on one zero, their energies agreed within 0.13 meV per atom in nine of ten, but about one magnetic run in fifty ended in another state."}, "notes": ["The moments are spins alone, and a site's is that within a sphere whose radius is about 0.4 of its atom's shortest bond.", "A label such as O3 counts that element's sites, in the structure's order.", "Where the moments lie on non-metals, the gap in r²SCAN can be far narrower than a hybrid functional's."], "caution": "Some of these results are doubtful; see the notes after them.", "structure": {"cell": {"a": 6.779, "b": 3.711, "c": 6.678, "beta": 96.44}, "sites": [["Ca", "2a", 0, 0, 0], ["Y", "2a", 0.3694, 0, 0.4048], ["O", "2a", 0.0413, 0, 0.3717], ["O", "2a", 0.3343, 0, 0.0804], ["O", "2a", 0.598, 0, 0.7319], ["O", "2a", 0.7768, 0, 0.6678]], "relaxed_in": "r²SCAN", "starting_structure": "a calculated one from the Alexandria database"}, "values": {"magnetic_order": "antiferromagnetic", "kind_of_order_is_decided_in_this_method": true, "net_moment_μB_per_formula_unit": 0.0, "site_moments_μB": {"O3": [0.31, -0.31], "O4": [0.27, -0.27]}, "list_of_orders": [{"order": "spins opposed in half of the O3–O4 pairs at 2.87 Å, all at 5.54 Å and none at 6.19 Å", "energy_meV_per_magnetic_atom": -1.7}, {"order": "spins opposed in half of the O3–O4 pairs at 2.87 Å, all at 5.54 Å and all at 6.19 Å", "energy_meV_per_magnetic_atom": -1.7}, {"order": "the ground state's order (spins opposed in all of the O3–O4 pairs at 2.87 Å, none at 5.54 Å and none at 6.19 Å)", "energy_meV_per_magnetic_atom": -1.7}, {"order": "spins opposed in all of the O3–O4 pairs at 2.87 Å, none at 5.54 Å and all at 6.19 Å", "energy_meV_per_magnetic_atom": -1.7}, {"order": "parallel spins", "energy_meV_per_magnetic_atom": 0}]}, "ground_state": {"method": "r²SCAN", "program": "dft", "energy_above_hull_meV_per_atom": 104}, "notes_on_the_results": {"notes": ["By their coarse meshes of k-points, the list's energies can be several meV off.", "Spins are parallel out to 1.33 Å, and opposed in all of the O3–O4 pairs at 2.86 Å and in none of the O3–O3 pairs at 3.71 Å. The spins form alternating (101) layers, 2.2 Å apart.", "This is the lowest state found from ten collinear starts. The list's distances and energies, per magnetic atom, are from rougher runs with fewer k-points, on the structure relaxed from parallel spins. With the two compared states relaxed and with the full k-points, this state lies 2.3 meV per magnetic atom below parallel spins. The list leaves out further states, from −1.2 up. The atoms that count as magnetic here are half of the O."]}}